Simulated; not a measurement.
{"formula": "Ba4MgSi2N6", "space_group": "Fddd", "property": "Raman spectrum", "method": {"name": "harmonic modes at Γ, from force constants, Born charges and Raman tensors by perturbation theory in r²SCAN, with Placzek's formula for a powder's areas at 532 nm and 300 K, off resonance", "program": "The DFT code, with our own scripts for the modes, their symmetries and their areas", "known_error": "In our tests on 40 insulators, half of 110 measured Raman lines were met within 1.4%, and nine in ten within 7%; the line of largest area was the one that is measured strongest in 8 of 10 crystals (whose spectra we took from memory), and no efficiency was set against a measured one."}, "notes": ["Strongest means of largest area. Widths aren't calculated, and a narrow line may stand taller.", "Only a few kinds of bond are examined in naming a mode's motion, so it may also stretch others.", "The remaining notes are on the crystal's structure and ground state.", "The gap in r²SCAN is typically 20 to 30% too narrow, by our tests."], "caution": "Some of these results are doubtful; see the notes after them.", "structure": {"origin_choice": 2, "cell": {"a": 7.89, "b": 11.363, "c": 20.414}, "sites": [["Ba", "16g", 0.125, 0.125, 0.2938], ["Ba", "16g", 0.125, 0.125, 0.4749], ["Mg", "8a", 0.125, 0.125, 0.125], ["Si", "16e", 0.4671, 0.125, 0.125], ["N", "16f", 0.125, 0.5099, 0.125], ["N", "32h", 0.0855, 0.3705, 0.4431]], "relaxed_in": "r²SCAN", "starting_structure": "a calculated one from the Materials Project"}, "values": {"lines_allowed_by_symmetry": 39, "strongest_line_cm-1": 125, "strongest_line_percent_of_area": 13, "strongest_line_efficiency_1e-9_per_cm_per_sr": 150, "total_efficiency_1e-9_per_cm_per_sr": 1200, "lines": [{"frequency_cm-1": 55, "symmetry": "B3g", "area_percent_of_strongest": 16, "kinetic_energy_and_motion": "Ba 75%, N 17%"}, {"frequency_cm-1": 68, "symmetry": "B2g", "area_percent_of_strongest": 11, "kinetic_energy_and_motion": "Ba 99%"}, {"frequency_cm-1": 78, "symmetry": "B1g", "area_percent_of_strongest": "<1", "kinetic_energy_and_motion": "Ba 96%"}, {"frequency_cm-1": 80, "symmetry": "B3g", "area_percent_of_strongest": 1, "kinetic_energy_and_motion": "Ba 95%"}, {"frequency_cm-1": 83, "symmetry": "B2g", "area_percent_of_strongest": 71, "kinetic_energy_and_motion": "Ba 99%"}, {"frequency_cm-1": 83, "symmetry": "Ag", "area_percent_of_strongest": 56, "kinetic_energy_and_motion": "Ba 100%"}, {"frequency_cm-1": 97, "symmetry": "B2g", "area_percent_of_strongest": "<1", "kinetic_energy_and_motion": "Ba 56%, N 21%"}, {"frequency_cm-1": 100, "symmetry": "B3g", "area_percent_of_strongest": 36, "kinetic_energy_and_motion": "Ba 72%, N 28%"}, {"frequency_cm-1": 111, "symmetry": "B1g", "area_percent_of_strongest": 12, "kinetic_energy_and_motion": "Ba 96%"}, {"frequency_cm-1": 123, "symmetry": "B2g", "area_percent_of_strongest": "<1", "kinetic_energy_and_motion": "Ba 93%"}, {"frequency_cm-1": 125, "symmetry": "Ag", "area_percent_of_strongest": 100, "kinetic_energy_and_motion": "Ba 100%"}, {"frequency_cm-1": 126, "symmetry": "B3g", "area_percent_of_strongest": 78, "kinetic_energy_and_motion": "Ba 91%"}, {"frequency_cm-1": 134, "symmetry": "B3g", "area_percent_of_strongest": 22, "kinetic_energy_and_motion": "N 33%, Ba 27%, Si 26%; shifts Si₂N₆ groups"}, {"frequency_cm-1": 159, "symmetry": "B2g", "area_percent_of_strongest": "<1", "kinetic_energy_and_motion": "Ba 46%, N 32%"}, {"frequency_cm-1": 160, "symmetry": "B3g", "area_percent_of_strongest": 15, "kinetic_energy_and_motion": "N 61%, Ba 38%; turns Si₂N₆ groups"}, {"frequency_cm-1": 204, "symmetry": "B1g", "area_percent_of_strongest": 4, "kinetic_energy_and_motion": "N 64%, Si 26%; turns Si₂N₆ groups"}, {"frequency_cm-1": 220, "symmetry": "B1g", "area_percent_of_strongest": "<1", "kinetic_energy_and_motion": "N 74%, Si 25%"}, {"frequency_cm-1": 228, "symmetry": "B2g", "area_percent_of_strongest": 28, "kinetic_energy_and_motion": "N 73%, Si 21%; turns Si₂N₆ groups"}, {"frequency_cm-1": 248, "symmetry": "B2g", "area_percent_of_strongest": "<1", "kinetic_energy_and_motion": "Mg 72%, N 15%"}, {"frequency_cm-1": 253, "symmetry": "B1g", "area_percent_of_strongest": "<1", "kinetic_energy_and_motion": "N 48%, Mg 42%"}, {"frequency_cm-1": 290, "symmetry": "Ag", "area_percent_of_strongest": 17, "kinetic_energy_and_motion": "N 100%; bends Si₂N₆ groups"}, {"frequency_cm-1": 321, "symmetry": "B3g", "area_percent_of_strongest": 29, "kinetic_energy_and_motion": "N 99%; bends Si₂N₆ groups"}, {"frequency_cm-1": 350, "symmetry": "B1g", "area_percent_of_strongest": "<1", "kinetic_energy_and_motion": "Mg 43%, N 37%, Si 20%; stretches Mg–N"}, {"frequency_cm-1": 400, "symmetry": "B3g", "area_percent_of_strongest": "<1", "kinetic_energy_and_motion": "Mg 78%, N 15%; stretches Mg–N"}, {"frequency_cm-1": 405, "symmetry": "B2g", "area_percent_of_strongest": "<1", "kinetic_energy_and_motion": "N 84%; bends Si₂N₆ groups"}, {"frequency_cm-1": 425, "symmetry": "B2g", "area_percent_of_strongest": 57, "kinetic_energy_and_motion": "N 62%, Si 37%; bends Si₂N₆ groups"}, {"frequency_cm-1": 445, "symmetry": "Ag", "area_percent_of_strongest": 40, "kinetic_energy_and_motion": "N 67%, Si 33%; bends Si₂N₆ groups"}, {"frequency_cm-1": 456, "symmetry": "B1g", "area_percent_of_strongest": "<1", "kinetic_energy_and_motion": "Si 64%, N 36%; bends Si₂N₆ groups"}, {"frequency_cm-1": 486, "symmetry": "B3g", "area_percent_of_strongest": "<1", "kinetic_energy_and_motion": "N 85%; bends Si₂N₆ groups"}, {"frequency_cm-1": 536, "symmetry": "B1g", "area_percent_of_strongest": 12, "kinetic_energy_and_motion": "N 85%; bends Si₂N₆ groups"}, {"frequency_cm-1": 595, "symmetry": "Ag", "area_percent_of_strongest": 15, "kinetic_energy_and_motion": "N 71%, Si 29%; bends Si₂N₆ groups"}, {"frequency_cm-1": 604, "symmetry": "B1g", "area_percent_of_strongest": 15, "kinetic_energy_and_motion": "N 91%; stretches Si–N antisymmetrically"}, {"frequency_cm-1": 685, "symmetry": "B3g", "area_percent_of_strongest": "<1", "kinetic_energy_and_motion": "N 64%, Si 34%; stretches Si–N"}, {"frequency_cm-1": 689, "symmetry": "B2g", "area_percent_of_strongest": 5, "kinetic_energy_and_motion": "Si 52%, N 47%; stretches Si–N"}, {"frequency_cm-1": 721, "symmetry": "Ag", "area_percent_of_strongest": 6, "kinetic_energy_and_motion": "N 92%; stretches Si–N symmetrically"}, {"frequency_cm-1": 763, "symmetry": "B2g", "area_percent_of_strongest": 64, "kinetic_energy_and_motion": "N 61%, Si 39%; stretches Si–N antisymmetrically"}, {"frequency_cm-1": 772, "symmetry": "B3g", "area_percent_of_strongest": 2, "kinetic_energy_and_motion": "N 89%; stretches Si–N symmetrically"}, {"frequency_cm-1": 836, "symmetry": "Ag", "area_percent_of_strongest": 68, "kinetic_energy_and_motion": "N 70%, Si 30%; stretches Si–N symmetrically"}, {"frequency_cm-1": 863, "symmetry": "B1g", "area_percent_of_strongest": 1, "kinetic_energy_and_motion": "N 62%, Si 37%; stretches Si–N antisymmetrically"}], "optical_modes_by_where_symmetry_allows_them": {"Raman": "7Ag + 10B1g + 11B2g + 11B3g", "infrared": "9B1u + 10B2u + 10B3u", "neither Raman nor infrared": "7Au"}, "mean_electronic_permittivity": 5.43}, "ground_state": {"method": "r²SCAN", "program": "dft", "energy_above_hull_meV_per_atom": 0, "magnetic_order": "none"}, "notes_on_the_results": {"notes": ["The line at 126 cm⁻¹ is 78% as strong as the strongest, so the calculation's error could make them change places.", "A spectrum might not resolve the strongest and the line at 126.4 cm⁻¹. As one line, they would have an efficiency of 261 × 10⁻⁹ per cm and steradian, but only vibrations that symmetry makes equal count as one line here.", "In the vibration at 125 cm⁻¹, with the largest move of an atom taken as 0.1 Å, the first-order changes of length include −0.06 to +0.07 Å for Ba–N (2.64 to 3.00 Å long, and changing most at 2.64).", "For the three strongest lines, the sites with at least 15% of the kinetic energy are: Ba1 (78%) and Ba2 (22%) in the Ag line at 125 cm⁻¹; Ba1 (68%) and Ba2 (23%) in the B3g line at 126 cm⁻¹; Ba1 (70%) and Ba2 (29%) in the B2g line at 83 cm⁻¹. An element's sites are numbered in the structure's order.", "With a least direct gap of only 2.08 eV in r²SCAN, the Raman strengths are rough, and in our test a gap of 1.2 eV gave ZnO the wrong strongest line. They grow fast as a gap narrows, so any error in the gap shows in them, and a laser of 2.33 eV that is near the real gap, or above it, gives other strengths, by resonance.", "A separate calculation of its harmonic spectrum, by frozen waves, found no imaginary mode at its own wavevectors."]}, "run_times": {"this_property": ["r²SCAN DFPT Γ-point phonons, permittivity and Born charges with their ground state (26 atoms, 45 k-points, further k-points of its own for the field's response): 74 s on 16 vCPUs (AMD EPYC).", "r²SCAN DFPT Raman tensors and χ⁽²⁾ with their ground state (26 atoms, 24 k-points, further k-points of its own for the field's response): 2.5 min on 16 vCPUs (AMD EPYC).", "Together these used 60 vCPU-minutes."]}}